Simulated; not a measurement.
{"formula": "Sc5Au4Sn", "space_group": "P4/mmm", "property": "Mössbauer parameters", "of": {"nucleus": "197Au"}, "method": {"name": "r²SCAN", "program": "dft", "known_error": "Those of linear gold(I) were 11 to 38% too small, and those of square-planar gold(III) up to 1.9 mm/s off, most of all where the measured one is near zero. These runs use the DFT code's usual PAW data, as the ground state did."}, "notes": ["The hyperfine field rests on the calculated magnetic order, leaves out its orbital and dipolar parts, which can be as large, and isn't given as a value. It has hardly been tested at this nucleus, and may be several times off.", "Spin–orbit coupling is left out, which can move the gradients at and beside Au and Sn. In our tests it moved some heavy elements' by next to nothing, and Bi's in Bi₂Se₃ by over half.", "The gradients are those of the magnetic state, whose order, uneven filling of the orbitals or slight distortion can give a site a gradient or an asymmetry that the structure's symmetry forbids.", "The line was fitted to shifts from −1.47 to +2.45 mm/s, so one outside that range may be further off."], "caution": "The crystal's structure or ground state is in some doubt; see the notes after the results.", "structure": {"cell": {"a": 3.376, "c": 17.609}, "sites": [["Sc", "1a", 0, 0, 0], ["Sc", "2g", 0, 0, 0.1923], ["Sc", "2g", 0, 0, 0.3856], ["Au", "2h", 0.5, 0.5, 0.0962], ["Au", "2h", 0.5, 0.5, 0.2867], ["Sn", "1d", 0.5, 0.5, 0.5]], "relaxed_in": "r²SCAN", "starting_structure": "a calculated one from the Alexandria database"}, "values": {"sites": {"Au1": {"isomer_shift_mm_per_s": null, "quadrupole_splitting_mm_per_s": -0.25, "Vzz_1e21_V_per_m2": -2.36, "asymmetry": 0, "Vzz_axis": "along c", "contact_hyperfine_field_T": null}, "Au2": {"isomer_shift_mm_per_s": null, "quadrupole_splitting_mm_per_s": 0.44, "Vzz_1e21_V_per_m2": 4.1, "asymmetry": 0, "Vzz_axis": "along c", "contact_hyperfine_field_T": null}}}, "ground_state": {"method": "r²SCAN", "program": "dft", "energy_above_hull_meV_per_atom": 51, "magnetic_order": "ferromagnetic", "kind_of_order_is_decided_in_this_method": false}, "notes_on_the_results": {"notes": ["The parameters are for atoms at rest. Velocities are for the γ ray of 77.3 keV. The splitting has the sign of eQVzz, for the ground level's tabulated quadrupole moment Q of +547 mb (Stone, IAEA, INDC(NDS)-0833, 2021). A site's number counts its element's sites in the structure's order.", "At Au1 the isomer shift comes out as +5.71 mm/s.", "At Au1 the calculation gives a contact hyperfine field of −0.3 T, counted as positive along the crystal's net spin moment.", "At Au2 the isomer shift comes out as +5.70 mm/s.", "At Au2 the calculation gives a contact hyperfine field of −1.9 T, counted as positive along the crystal's net spin moment.", "By Löwdin's projections in the DFT code, Au1's d orbitals hold 9.60 electrons, and dxy + dx²−y² − (dxz + dyz)/2 − dz² is 0.00, with z along the axis of Vzz; Au2's d orbitals hold 9.61 electrons, and dxy + dx²−y² − (dxz + dyz)/2 − dz² is 0.00, with z along the axis of Vzz. These counts move charge from anions to cations, so they compare only between sites with like neighbours, and to about 0.03 electron. A positive imbalance makes Vzz more positive, but uneven p orbitals, which aren't counted, often outweigh it.", "The isomer shift is against a source in Pt, from the density at the nucleus by a straight line that is fitted to the measured shifts of 12 sites. It misses those by nearly a fifth of their range, so the shift isn't given as a value.", "The remaining notes are on the crystal's structure and ground state.", "The magnetic order is undecided, since the lowest states are too close to rank with confidence. DFT often gives a metal weak moments that the real one lacks, so this one's may not be real."]}, "run_times": {"this_property": ["r²SCAN single point with electric field gradients (10 atoms, 1,944 k-points, spin-polarised): 3.0 min on 16 vCPUs (Intel Xeon).", "r²SCAN single point with electric field gradients on a coarser k-mesh as a check (10 atoms, 1,014 k-points, spin-polarised): 4.5 min on 4 vCPUs (Intel Xeon).", "r²SCAN single point (10 atoms, 484 k-points, spin-polarised): 34 s on 16 vCPUs (AMD EPYC).", "Together these used 75 vCPU-minutes."]}}